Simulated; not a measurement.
{"formula": "SiTe", "space_group": "Cm", "property": "band gap under pressure", "method": {"name": "r²SCAN+rVV10, from cells of slightly less and more volume with the shape and atoms relaxed, at 0 K", "program": "dft", "known_error": "In our tests of r²SCAN on nine mostly stiff crystals without moments, the gap's dE/d ln V was on average 1.0 eV from the measured one and its dE/dP 7 meV per GPa, though a soft crystal's error per GPa can be many times that."}, "notes": ["Its molecules, chains or layers are only weakly bound to one another, so the modulus, and any slope per GPa, is rough.", "The slopes leave out spin–orbit coupling, which can change them.", "The remaining notes are on the crystal's structure and ground state.", "Without spin–orbit coupling, a narrow gap in r²SCAN+rVV10 of a compound of Sb, Te, Hg or Tl can be too wide as well as too narrow."], "caution": "Some of these results are doubtful; see the notes after them.", "values": {"gap_slope_with_pressure_meV_per_GPa": 27.5, "gap_slope_with_log_volume_eV": -0.47, "least_direct_gap_slope_with_log_volume_eV": 1.16, "hydrostatic_bulk_modulus_GPa": 16.9}, "structure": {"cell": {"a": 4.872, "b": 13.994, "c": 4.088, "beta": 118.09}, "sites": [["Si", "2a", 0, 0, 0], ["Si", "2a", 0.2804, 0, 0.6528], ["Te", "4b", 0.1362, 0.3577, 0.7643]], "relaxed_in": "r²SCAN+rVV10", "starting_structure": "a calculated one from the Alexandria database"}, "ground_state": {"method": "r²SCAN+rVV10", "program": "dft", "energy_above_hull_meV_per_atom": 113, "band_gap_eV": 0.64, "band_gap_with_spin_orbit_eV": 0.6, "magnetic_order": "none"}, "notes_on_the_results": {"notes": ["With 2% less and more volume (steps of 0.02 in ln V), and the shape and atoms relaxed, the pressure changes by +0.37 and −0.31 GPa, which is a bulk modulus of 16.9 GPa. Each 1% of volume changes a by −0.22%, b by 0.75% and c by 0.18%, and the angles too.", "The r²SCAN+rVV10 gap changes by +13 meV when squeezed and by −6 meV when stretched, so dE/d ln V is −0.47 eV and dE/dP is 27.5 meV per GPa. The two sides differ, so that slope is rough.", "The least direct gap changes by −26 meV when squeezed and by +20 meV when stretched, so its dE/d ln V is 1.16 eV and its dE/dP is −68.5 meV per GPa.", "In this method a strain lowers the structure's energy, so it is mechanically unstable, and these results are for it with its symmetry kept.", "A slope of under 1 eV in the volume is within the method's error, so even its sign is unsure.", "The remaining notes are on the crystal's structure and ground state.", "Another structure of this formula, one from Alexandria in space group Cmc2_1, lies 55 meV per atom below the crystal."]}, "run_times": {"this_property": ["r²SCAN+rVV10 relaxation in a fixed cell, 9 runs (4 atoms, 320 k-points): from 7 s (2 steps) to 15 s (4 steps) on 16 vCPUs (AMD EPYC), summing to 97 s.", "r²SCAN+rVV10 single point with band energies, 3 runs (4 atoms, 189 k-points): from 10 s (bands at 85 k-points) to 11 s (bands at 76 k-points) on 4 vCPUs (AMD EPYC), summing to 32 s.", "Together these used 28 vCPU-minutes."]}}